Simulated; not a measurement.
{"formula": "NaGaTe2", "space_group": "I4/mcm", "property": "infrared spectrum", "method": {"name": "r²SCAN+rVV10, from the harmonic vibrations at Γ and the Born charges, with the response to a field in r²SCAN", "program": "dft", "known_error": "In our tests of r²SCAN on 200 measured infrared and Raman lines of 41 crystals, half of the frequencies were within 1.6% and nine in ten within 7%, soft ones worst, but no intensity was compared with a measurement."}, "notes": ["Only a few kinds of bond are examined in naming a mode's motion, so it may also stretch others.", "The lines are at their harmonic, transverse frequencies. Stability away from Γ wasn't calculated. Intensities are areas, averaged over directions and for a mole of the formula as it's written. A relative one has the largest as 100, and is null where symmetry forbids the line. Brackets give the direction of the field that is absorbed. Only the main shares of the kinetic energy are given.", "The values leave out spin–orbit coupling."], "caution": "The crystal's structure or ground state is in some doubt; see the notes after the results.", "structure": {"cell": {"a": 8.159, "c": 6.807}, "sites": [["Na", "4a", 0, 0, 0.25], ["Ga", "4b", 0, 0.5, 0.25], ["Te", "8h", 0.1755, 0.6755, 0]], "relaxed_in": "r²SCAN+rVV10", "starting_structure": "a calculated one from the Materials Project"}, "values": {"infrared_active_lines": 5, "strongest_line_cm-1": 182, "its_intensity_km_per_mol": 300, "total_intensity_km_per_mol": 814, "highest_polar_longitudinal_frequency_cm-1": 218, "lines": [{"frequency_cm-1": 65, "symmetry": "A2u (∥ c)", "relative_intensity": 18, "raman_active": false, "kinetic_energy": "Na 93%"}, {"frequency_cm-1": 68, "symmetry": "Eg", "relative_intensity": null, "raman_active": true, "kinetic_energy": "Te 51%, Na 25%, Ga 24%"}, {"frequency_cm-1": 69, "symmetry": "A2g", "relative_intensity": null, "raman_active": false, "kinetic_energy": "Te 100%"}, {"frequency_cm-1": 71, "symmetry": "B1g", "relative_intensity": null, "raman_active": true, "kinetic_energy": "Te 100%"}, {"frequency_cm-1": 73, "symmetry": "Eu (⊥ c)", "relative_intensity": 11, "raman_active": false, "kinetic_energy": "Te 55%, Na 34%"}, {"frequency_cm-1": 79, "symmetry": "Eg", "relative_intensity": null, "raman_active": true, "kinetic_energy": "Na 75%"}, {"frequency_cm-1": 109, "symmetry": "Eu (⊥ c)", "relative_intensity": 77, "raman_active": false, "kinetic_energy": "Na 59%, Te 39%"}, {"frequency_cm-1": 109, "symmetry": "B2g", "relative_intensity": null, "raman_active": true, "kinetic_energy": "Te 75%, Ga 25%"}, {"frequency_cm-1": 114, "symmetry": "B1u", "relative_intensity": null, "raman_active": false, "kinetic_energy": "Te 100%"}, {"frequency_cm-1": 139, "symmetry": "A1g", "relative_intensity": null, "raman_active": true, "kinetic_energy": "Te 100%"}, {"frequency_cm-1": 153, "symmetry": "A2g", "relative_intensity": null, "raman_active": false, "kinetic_energy": "Na 100%"}, {"frequency_cm-1": 171, "symmetry": "Eg", "relative_intensity": null, "raman_active": true, "kinetic_energy": "Ga 65%, Te 35%", "motion": "stretches Ga–Te"}, {"frequency_cm-1": 182, "symmetry": "A2u (∥ c)", "relative_intensity": 100, "raman_active": false, "kinetic_energy": "Ga 78%, Te 22%", "motion": "stretches Ga–Te"}, {"frequency_cm-1": 200, "symmetry": "Eu (⊥ c)", "relative_intensity": 65, "raman_active": false, "kinetic_energy": "Ga 67%, Te 33%", "motion": "stretches Ga–Te"}, {"frequency_cm-1": 233, "symmetry": "B2g", "relative_intensity": null, "raman_active": true, "kinetic_energy": "Ga 75%, Te 25%", "motion": "stretches Ga–Te"}]}, "ground_state": {"method": "r²SCAN+rVV10", "program": "dft", "energy_above_hull_meV_per_atom": 0, "magnetic_order": "none"}, "notes_on_the_results": {"notes": ["By symmetry, the optical modes are A1g + B1g + 2B2g + 3Eg, seen in Raman spectra alone; 2A2u + 3Eu, seen in infrared spectra alone; and 2A2g + B1u, seen in neither.", "The Born charges, as means over directions and each element's atoms, are 1.42 for Na, 2.77 for Ga and −2.10 for Te. A line's dipole needn't follow from the mean Born charges, since their principal values run from 2.25 to 3.83 for Ga and from −2.48 to −1.63 for Te.", "The remaining notes are on the crystal's structure and ground state.", "An estimate puts this formula's other structure higher. It rests on a stored DFT result in the DFT code's r²SCAN, shifted by a fit to the scale of the DFT code's r²SCAN+rVV10. Only the shift depends on a structure that a learned potential relaxed.", "In r²SCAN+rVV10, a gap as narrow as this crystal's is often half the real one, or less."]}, "run_times": {"this_property": ["r²SCAN+rVV10 finite-difference Γ-point phonons with their ground state (8 atoms, 192 k-points): 52 s on 16 vCPUs (Intel Xeon).", "r²SCAN DFPT permittivity and Born charges with their ground state (8 atoms, 192 k-points, further k-points of its own for the field's response): 30 s on 16 vCPUs (AMD EPYC).", "Together these used 22 vCPU-minutes."]}}